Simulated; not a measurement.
{"formula": "LaAl4", "space_group": "I4/mmm", "property": "surface energy and work function", "of": {"face": "(1 0 1)", "termination": "half a plane of La, with Al at 1.02 Å beneath it as cut"}, "method": {"name": "r²SCAN on a slab", "program": "dft", "known_error": "In our r²SCAN tests, work functions were 0.2 eV too low on average and up to 0.7 (37 faces of 16 crystals), and five elements' mean surface energies within 21% of measurement; compounds' are untested."}, "notes": ["The surface stress is rough: in our test on one face of a metal, it went from 0.8 to 1.9 N/m with the mesh and the thickness.", "The cut leaves half of one plane on each side, and a face that ends in a whole plane can have very different values.", "The cut breaks 30.6 La–Al (3.34 to 3.54 Å) and 15.3 Al–Al (2.65 to 3.09 Å) bonds per nm², for the two new faces together.", "The slab is bare and stoichiometric. A learned potential (PET-OMat) chose its cut and starting positions, from which r²SCAN relaxed it. A reconstruction may have been missed, and no other thickness was tried."], "structure": {"cell": {"a": 4.366, "c": 11.133}, "sites": [["La", "2a", 0, 0, 0], ["Al", "4d", 0, 0.5, 0.25], ["Al", "4e", 0, 0, 0.3846]], "relaxed_in": "r²SCAN", "starting_structure": "a calculated one from the Materials Project", "slab": {"atoms": 40, "thickness_A": 16.3, "surface_cell": {"a": 4.37, "b": 11.96, "gamma": 90.0}}}, "values": {"surface_energy_J_per_m2": 0.99, "work_function_eV": 3.21, "tensile_surface_stress_averaged_over_directions_N_per_m": 0.8, "outer_atoms_move_out_from_slab_middle_A": {"La": -0.4}}, "ground_state": {"method": "r²SCAN", "program": "dft", "energy_above_hull_meV_per_atom": 5, "magnetic_order": "none"}, "notes_on_the_results": {"notes": ["Another cut of this face gives 1.06 J/m², as the mean of its two sides.", "The remaining notes are on the crystal's structure and ground state.", "The crystal's relaxation began in space group Imm2 with 15 atoms in the primitive cell, and ended within 0.03 Å of the higher symmetry of space group I4/mmm."]}, "run_times": {"this_property": ["The learned potential PET-OMat, first guess at the structure, which DFT may not use (5 atoms): 8 s on 4 vCPUs (AMD EPYC).", "The learned potential PET-OMat, screening and relaxations of candidate slabs, 3 runs (at most 112 atoms): from 33 s (1 face) to 2.7 min (12 faces) on 16 vCPUs (AMD EPYC), summing to 4.3 min.", "r²SCAN relaxation in a fixed cell, 4 runs (cell with vacuum): from 29 s (30 atoms, 45 k-points, 4 steps) to 47 s (40 atoms, 36 k-points, 5 steps) on 16 vCPUs (AMD EPYC), summing to 2.3 min.", "r²SCAN single point, 6 runs: from 15 s (10 atoms, 1,040 k-points) to 41 s (40 atoms, 65 k-points, cell with vacuum) on 16 vCPUs (AMD EPYC), summing to 2.5 min.", "r²SCAN single point, 2 runs (5 atoms): 31 s (2,704 k-points) and 43 s (2,025 k-points) on 4 vCPUs (AMD EPYC).", "Together these used 2.5 vCPU-hours.", "These runs were for 4 cuts of its faces together."]}}